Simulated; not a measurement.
{"formula": "RbCeTe2", "space_group": "R-3m", "property": "a calculation that gave no result", "of": {"calculation": "spin-polarised G₀W₀", "settings": {"start": "r²SCAN"}}, "method": {"name": "spin-polarised G₀W₀, for the crystal as relaxed in r²SCAN+rVV10", "program": "VASP 6.6.1"}, "notes": ["The remaining notes are on the crystal's structure and ground state.", "r²SCAN leaves the 4f electron of trivalent Ce at the Fermi level, which can make an insulator a metal. A partly filled 4f shell has several states in r²SCAN, and a calculation can end in one that is up to 0.1 eV per atom above the lowest.", "r²SCAN+rVV10 can choose the wrong magnetic order, or give one to a crystal that really has none."], "caution": "The crystal's structure or ground state is in some doubt; see the notes after the results.", "structure": {"cell": {"a": 4.672, "c": 25.226}, "sites": [["Rb", "3a", 0, 0, 0], ["Ce", "3b", 0, 0, 0.5], ["Te", "6c", 0, 0, 0.236]], "relaxed_in": "r²SCAN+rVV10", "starting_structure": "a measured one from the Crystallography Open Database"}, "ground_state": {"method": "r²SCAN+rVV10", "program": "our DFT code", "energy_above_hull_meV_per_atom": 0, "magnetic_order": "antiferromagnetic"}, "notes_on_the_results": {"notes": ["In so large a cell the basis's effect is found with parallel spins, and with those r²SCAN+U left no gap.", "The remaining notes are on the crystal's structure and ground state.", "Beside the open 4f shell of trivalent Ce, the gap in r²SCAN+rVV10 usually opens at the 4f levels, and one of this size was typically a third of HSE06's in our tests."]}, "run_times": {"this_calculation": ["VASP, ground state for G₀W₀, unfinished, 2 runs (4 atoms, 4 k-points): 31 s to 1.8 min each on 16 vCPUs."]}}